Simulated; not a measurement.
{"formula": "Na4Sc3TcO8", "space_group": "R-3m", "property": "Bader charges", "method": {"name": "r²SCAN, with Bader's analysis of the density", "program": "our DFT code", "known_error": "In our tests on over 100 crystals, our DFT code's and VASP's mean charges of an element differed by 0.01 e in the median, and by about 0.3 e at most, in perchlorates, where our DFT code's match a calculation with all the electrons."}, "notes": ["Sites are numbered by element in the order of the structure's list, and are given only where an element's atoms differ by 0.05 e or more.", "A Bader charge is not an oxidation state: in a salt it's usually smaller, and in an alloy it also counts how the atoms share the space.", "Our own script averages the atoms' charges, and gives any maximum of the density on a bond between two like atoms of a non-metal or metalloid to those atoms.", "The remaining notes are on the crystal's structure and ground state.", "r²SCAN can choose the wrong magnetic order, or give one to a crystal that really has none."], "caution": "The crystal's structure or ground state is in some doubt; see the notes after the results.", "values": {"mean_charges_e": {"Na": 0.86, "Sc": 2.04, "Tc": 1.61, "O": -1.4}, "charges_of_unlike_sites_e": {"O1": -1.45, "O2": -1.38}, "mean_basin_volumes_Å3": {"Na": 7.8, "Sc": 8.3, "Tc": 12.9, "O": 14.3}}, "structure": {"cell": {"a": 6.253, "c": 16.226}, "sites": [["Na", "3a", 0, 0, 0], ["Na", "9e", 0.5, 0, 0], ["Sc", "9d", 0.5, 0, 0.5], ["Tc", "3b", 0, 0, 0.5], ["O", "6c", 0, 0, 0.2344], ["O", "18h", 0.1667, 0.8333, 0.5699]], "relaxed_in": "r²SCAN", "starting_structure": "a calculated one from the Alexandria database"}, "ground_state": {"method": "r²SCAN", "program": "our DFT code", "energy_above_hull_meV_per_atom": 56, "magnetic_order": "antiferromagnetic"}, "notes_on_the_results": {"notes": ["The remaining notes are on the crystal's structure and ground state.", "A distortion to a lower symmetry shifts atoms by up to 0.03 Å, which is averaged out in the structure that is given.", "Without a U, the gap in r²SCAN of a compound with moments on an open d shell can be several times too narrow."]}, "run_times": {"this_property": ["Our DFT code, r²SCAN single point with Bader charges (32 atoms, 108 k-points, spin-polarised): 75 s on 16 vCPUs (Intel Xeon)."]}}